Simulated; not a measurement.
{"formula": "ZrTiCo2Ir2Zn2", "space_group": "P-4m2", "property": "orbital make-up of the electronic states", "method": {"name": "r²SCAN, with Löwdin's projections of the states", "program": "our DFT code", "known_error": "In our tests on 61 crystals, our DFT code and VASP agreed within 0.05 eV on a centre and 1 point on a share nine times in ten, but another choice of orbitals often changes a share by 10 to 60% of itself, and typically moves a centre by 0.1 eV, or by 0.3 for an early metal's d and 0.7 for a metal's p."}, "notes": ["Our DFT code projects the states on free atoms' orbitals, made orthogonal by Löwdin's method, and our own script averages over energy, so counts and shares are approximate.", "A shell's centre is the mean energy of the middle 80% of its filled states, over all its element's atoms, and its marks are the means around their 10% and 90% points. Its count includes its share of the bonds, so a formally empty shell has one too.", "In our tests against measurement (in arXiv:1505.05245 and arXiv:2007.11150), r²SCAN put the d states of Zn and Cd 1.6 to 3.2 eV too high.", "Energies are from the Fermi level, and states are counted down to −12 eV, or −17 for Zr 4d, Ti 3d and Zn 3d. A shell may have gaps between its marks, so its centre is a mean and needn't be a level. Weight in a distant band can pull a mark far out, and the centre too.", "Densities of states are of both spins, and are converged to about 5%, except beside narrow peaks and in dips. Those at the Fermi level are averaged over about 0.1 eV, so beside a steep edge they take in its tail.", "The rest of the states lies in shells that aren't named, such as most elements' outer s, or in no orbital, as between the atoms. Most metals' empty p shells aren't projected on, so their neighbours' counts and shares take in part of that weight.", "These states are calculated without spin–orbit coupling, which would split Ir 5d.", "The remaining notes are on the crystal's structure and ground state.", "r²SCAN puts the magnetic metals Cr, Fe and Co too low in energy beside many of their compounds, so one that has been made can seem unstable, most of all where that element is among its competing phases.", "r²SCAN can give a metal moments that are too large, or that the real one lacks, and can choose the wrong order."], "values": {"filled_shells": {"Zr 4d": {"electrons_per_atom": 3.3, "centre_eV": -2.82, "lower_mark_eV": -5.7, "upper_mark_eV": -0.6}, "Ti 3d": {"electrons_per_atom": 2.9, "centre_eV": -2.39, "lower_mark_eV": -5.0, "upper_mark_eV": -0.5}, "Co 3d": {"electrons_per_atom": 7.9, "centre_eV": -1.82, "lower_mark_eV": -3.5, "upper_mark_eV": -0.7}, "Ir 5d": {"electrons_per_atom": 8.2, "centre_eV": -2.95, "lower_mark_eV": -5.0, "upper_mark_eV": -1.3}, "Zn 3d": {"electrons_per_atom": 9.9, "centre_eV": -7.02, "lower_mark_eV": -7.2, "upper_mark_eV": -6.3}}, "states_at_the_fermi_level_per_eV_per_atom": 0.28, "mean_states_per_eV_per_atom_in_ranges_from_the_fermi_level": {"−1.5 to 0 eV": 0.98, "−0.3 to 0 eV": 0.36, "0 to 0.3 eV": 0.22, "0 to 1.5 eV": 0.4}, "shares_at_the_fermi_level_percent": {"Co 3d": 27, "Ti 3d": 18, "Ir 5d": 13, "Zr 4d": 12, "Zn 3d": 1, "the rest": 30}, "states_at_the_fermi_level_per_eV_per_atom_of_its_element": {"Zr 4d": 0.26, "Ti 3d": 0.41, "Co 3d": 0.3, "Ir 5d": 0.14, "Zn 3d": 0.01}}, "structure": {"cell": {"a": 4.247, "c": 6.272}, "sites": [["Zr", "1a", 0, 0, 0], ["Ti", "1c", 0.5, 0.5, 0.5], ["Co", "2g", 0, 0.5, 0.264], ["Ir", "2g", 0, 0.5, 0.7368], ["Zn", "1b", 0.5, 0.5, 0], ["Zn", "1d", 0, 0, 0.5]], "relaxed_in": "r²SCAN", "starting_structure": "a calculated one from the Open Quantum Materials Database"}, "ground_state": {"method": "r²SCAN", "program": "our DFT code", "energy_above_hull_meV_per_atom": 67, "magnetic_order": "antiferromagnetic"}, "notes_on_the_results": {"notes": ["Within 1.5 eV of the Fermi level the density of states, per eV and atom and averaged over about 0.1 eV, is highest (1.39) at the lower end of that range. Within 1.5 eV of the Fermi level it is lowest (0.20) at +0.30 eV."]}, "run_times": {"this_property": ["Our DFT code, r²SCAN single point with density of states (16 atoms, 240 k-points, 1,408-point k-mesh for the density of states, spin-polarised): 4.2 min on 16 vCPUs (AMD EPYC)."]}}